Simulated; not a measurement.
{"material": "amorphous Si₂Ta₂O₉ on 4H-SiC", "family": "amorphous insulators on GaN and silicon carbide", "design": {"channel": "4H-SiC", "host": "Ta", "guest": "Si", "share": 0.5, "nitrogen": 0}, "what": "one periodic stack of amorphous Si₂Ta₂O₉ and 4H-SiC(0001), with two interfaces", "formula": "Ta16C120H24O84Si136", "method": "Quenched from the melt with the learned potential PET-MAD, and partly relaxed in r²SCAN with the channel's inner planes held. The barriers use this stack's line-up, HSE06 edges for the channel, and dielectric-dependent PBE0 edges for the vibrating glass. The channel is two mirrored halves, whose backs are capped with hydrogen and face each other across a gap.", "check_against_measurements": {"summary": "Barriers for holes were compared with 18 photoemission values from three groups, mostly of simple oxides on GaN. A change of insulator within one group's values was 0.63 eV off, against 1.03 eV for predicting no change, but among the metal oxides alone it was hardly better than predicting no change. Barriers for electrons failed the same check (1.6 eV off, no better than no change), and oxynitrides, the interface's own dipole and the other properties are unchecked.", "properties": {"barrier for holes": {"bar": "missed, with an error in a change of 0.63 eV, where 0.5 was allowed and predicting no change gives 1.03", "least_change_taken_as_resolved": "0.65 eV"}}, "failed": {"barrier for electrons": "an error in a change of 1.63 eV, against a bar of 0.50 and 1.60 for predicting no change"}}, "known_limit": "Against 12 measured cases on GaN and SiC, ten of this method's conduction edges were within about 0.8 eV, as often high as low. MgO's was about 3 eV too low, and that of an oxide of Al and Ti 1.5 eV too high. So a change in the barrier for electrons between insulators was no better than predicting none.", "caveats": ["By our own rule, a cell is partly crystallised if its cations' strongest Bragg peak is over half a perfect crystal's. Glassy ones have 0.15 to 0.4 of it, and some lie between.", "The hybrid's gaps of these glasses can miss those of real films by about 2 eV either way. Silica's is 9.9 eV against a measured 8.9 (Afanas'ev and Stesmans, 2000), and MgO's barriers on GaN are 2.3 eV for holes and 0.1 for electrons, against a measured 1.2 and 2.8 (Supardan and colleagues, 2019)."], "against_photoemission": "This very pair wasn't compared. In the check's SiO₂ on 4H-SiC, the insulator's conduction edge over the channel's valence edge is 0.13 eV above one group's measured value, and the barrier for holes is 0.88 eV above one group's measured value. This design may miss by another amount.", "quench_ps": 13.8, "partly_crystallised": false, "strongest_bragg_peak_of_the_cations": 0.213, "barriers_ev": {"electrons": 0.48, "holes": 3.14}, "r2scan_gap_at_one_k_point_ev": 1.958, "largest_force_left_ev_angstrom": 0.085, "structure_from_learned_potential": {"lattice_angstrom": [[9.228, 5.328, 0.0], [-9.228, 5.328, 0.0], [0.0, 0.0, 47.548]], "sites_fractional": [["Si", 0.999, 0.5036, 0.5767], ["Si", 0.1648, 0.8397, 0.5777], ["Si", 0.9967, 0.0007, 0.5761], ["Si", 0.167, 0.3376, 0.5762], ["Si", 0.3343, 0.6717, 0.5766], ["Si", 0.334, 0.1711, 0.5759], ["Si", 0.5036, 0.5048, 0.5773], ["Si", 0.6619, 0.8363, 0.5772], ["Si", 0.4985, 0.0019, 0.5759], ["Si", 0.6693, 0.3386, 0.5773], ["Si", 0.8311, 0.6703, 0.5768], ["Si", 0.8318, 0.1732, 0.5778], ["C", 0.1666, 0.6718, 0.5645], ["C", 0.3325, 0.0032, 0.5633], ["C", 0.1656, 0.1689, 0.5632], ["C", 0.335, 0.5041, 0.5639], ["C", 0.4988, 0.8363, 0.5621], ["C", 0.5013, 0.3365, 0.5637], ["C", 0.6662, 0.6722, 0.5632], ["C", 0.8307, 0.0038, 0.5646], ["C", 0.6653, 0.1701, 0.5636], ["C", 0.8331, 0.5041, 0.563], ["C", 0.9985, 0.8353, 0.5631], ["C", 0.9996, 0.3363, 0.5632], ["Si", 0.1665, 0.6678, 0.5241], ["Si", 0.3331, 0.0003, 0.5236], ["Si", 0.1664, 0.167, 0.5235], ["Si", 0.334, 0.501, 0.5238], ["Si", 0.4998, 0.8335, 0.5232], ["Si", 0.5005, 0.3339, 0.5238], ["Si", 0.6664, 0.6678, 0.5237], ["Si", 0.8325, 0.0006, 0.5241], ["Si", 0.6665, 0.1674, 0.5238], ["Si", 0.8332, 0.5006, 0.5236], ["Si", 0.9996, 0.8332, 0.5236], ["Si", 0.9997, 0.3336, 0.5237], ["C", 0.1667, 0.5, 0.5103], ["C", 0.3333, 0.8333, 0.5103], ["C", 0.1667, 1.0, 0.5103], ["C", 0.3333, 0.3333, 0.5103], ["C", 0.5, 0.6667, 0.5103], ["C", 0.5, 0.1667, 0.5103], ["C", 0.6667, 0.5, 0.5103], ["C", 0.8333, 0.8333, 0.5103], ["C", 0.6667, 1.0, 0.5103], ["C", 0.8333, 0.3333, 0.5103], ["C", 0.0, 0.6667, 0.5103], ["C", 0.0, 0.1667, 0.5103], ["Si", 0.1667, 0.5, 0.4704], ["Si", 0.3333, 0.8333, 0.4704], ["Si", 0.1667, 1.0, 0.4704], ["Si", 0.3333, 0.3333, 0.4704], ["Si", 0.5, 0.6667, 0.4704], ["Si", 0.5, 0.1667, 0.4704], ["Si", 0.6667, 0.5, 0.4704], ["Si", 0.8333, 0.8333, 0.4704], ["Si", 0.6667, 1.0, 0.4704], ["Si", 0.8333, 0.3333, 0.4704], ["Si", 0.0, 0.6667, 0.4704], ["Si", 0.0, 0.1667, 0.4704], ["C", 0.1667, 0.6667, 0.4572], ["C", 0.3333, 0.0, 0.4572], ["C", 0.1667, 0.1667, 0.4572], ["C", 0.3333, 0.5, 0.4572], ["C", 0.5, 0.8333, 0.4572], ["C", 0.5, 0.3333, 0.4572], ["C", 0.6667, 0.6667, 0.4572], ["C", 0.8333, 0.0, 0.4572], ["C", 0.6667, 0.1667, 0.4572], ["C", 0.8333, 0.5, 0.4572], ["C", 0.0, 0.8333, 0.4572], ["C", 0.0, 0.3333, 0.4572], ["Si", 0.1667, 0.6667, 0.4175], ["Si", 0.3333, 0.0, 0.4175], ["Si", 0.1667, 0.1667, 0.4175], ["Si", 0.3333, 0.5, 0.4175], ["Si", 0.5, 0.8333, 0.4175], ["Si", 0.5, 0.3333, 0.4175], ["Si", 0.6667, 0.6667, 0.4175], ["Si", 0.8333, 0.0, 0.4175], ["Si", 0.6667, 0.1667, 0.4175], ["Si", 0.8333, 0.5, 0.4175], ["Si", 0.0, 0.8333, 0.4175], ["Si", 0.0, 0.3333, 0.4175], ["C", 1.0, 0.5, 0.4044], ["C", 0.1667, 0.8333, 0.4044], ["C", 0.0, 0.0, 0.4044], ["C", 0.1667, 0.3333, 0.4044], ["C", 0.3333, 0.6667, 0.4044], ["C", 0.3333, 0.1667, 0.4044], ["C", 0.5, 0.5, 0.4044], ["C", 0.6667, 0.8333, 0.4044], ["C", 0.5, 1.0, 0.4044], ["C", 0.6667, 0.3333, 0.4044], ["C", 0.8333, 0.6667, 0.4044], ["C", 0.8333, 0.1667, 0.4044], ["Si", 1.0, 0.5, 0.3645], ["Si", 0.1667, 0.8333, 0.3645], ["Si", 0.0, 0.0, 0.3645], ["Si", 0.1667, 0.3333, 0.3645], ["Si", 0.3333, 0.6667, 0.3645], ["Si", 0.3333, 0.1667, 0.3645], ["Si", 0.5, 0.5, 0.3645], ["Si", 0.6667, 0.8333, 0.3645], ["Si", 0.5, 1.0, 0.3645], ["Si", 0.6667, 0.3333, 0.3645], ["Si", 0.8333, 0.6667, 0.3645], ["Si", 0.8333, 0.1667, 0.3645], ["C", 0.1667, 0.6667, 0.3513], ["C", 0.3333, 0.0, 0.3513], ["C", 0.1667, 0.1667, 0.3513], ["C", 0.3333, 0.5, 0.3513], ["C", 0.5, 0.8333, 0.3513], ["C", 0.5, 0.3333, 0.3513], ["C", 0.6667, 0.6667, 0.3513], ["C", 0.8333, 0.0, 0.3513], ["C", 0.6667, 0.1667, 0.3513], ["C", 0.8333, 0.5, 0.3513], ["C", 0.0, 0.8333, 0.3513], ["C", 0.0, 0.3333, 0.3513], ["H", 0.1667, 0.6667, 0.3288], ["H", 0.3333, 0.0, 0.3288], ["H", 0.1667, 0.1667, 0.3288], ["H", 0.3333, 0.5, 0.3288], ["H", 0.5, 0.8333, 0.3288], ["H", 0.5, 0.3333, 0.3288], ["H", 0.6667, 0.6667, 0.3288], ["H", 0.8333, 0.0, 0.3288], ["H", 0.6667, 0.1667, 0.3288], ["H", 0.8333, 0.5, 0.3288], ["H", 0.0, 0.8333, 0.3288], ["H", 0.0, 0.3333, 0.3288], ["Si", 0.0023, 0.503, 0.0011], ["Si", 0.1691, 0.8364, 0.0014], ["Si", 0.004, 0.0046, 1.0], ["Si", 0.17, 0.3363, 0.0006], ["Si", 0.3362, 0.6707, 0.001], ["Si", 0.3312, 0.1698, 0.9998], ["Si", 0.5016, 0.5065, 0.9991], ["Si", 0.6674, 0.8359, 0.0003], ["Si", 0.5045, 0.0053, 1.0], ["Si", 0.6691, 0.3365, 0.0011], ["Si", 0.8382, 0.6699, 0.0004], ["Si", 0.8309, 0.1683, 0.9998], ["C", 0.1694, 0.6691, 0.014], ["C", 0.336, 0.004, 0.0125], ["C", 0.1669, 0.1694, 0.0142], ["C", 0.3352, 0.5029, 0.0136], ["C", 0.5022, 0.8378, 0.0138], ["C", 0.5009, 0.3379, 0.0119], ["C", 0.6702, 0.6693, 0.0128], ["C", 0.835, 0.0023, 0.0122], ["C", 0.6677, 0.1702, 0.0143], ["C", 0.835, 0.5023, 0.0139], ["C", 0.0021, 0.8376, 0.0137], ["C", 0.001, 0.3348, 0.0124], ["Si", 0.1673, 0.667, 0.0534], ["Si", 0.3339, 0.0008, 0.0527], ["Si", 0.1666, 0.1669, 0.0533], ["Si", 0.3337, 0.5002, 0.0531], ["Si", 0.5004, 0.8344, 0.0531], ["Si", 0.4999, 0.3344, 0.0525], ["Si", 0.6672, 0.6669, 0.0528], ["Si", 0.8335, 0.0003, 0.0526], ["Si", 0.6668, 0.1671, 0.0533], ["Si", 0.8334, 0.5002, 0.0533], ["Si", 0.0002, 0.8343, 0.0532], ["Si", 0.0, 0.3335, 0.0527], ["C", 0.1667, 0.5, 0.0661], ["C", 0.3333, 0.8333, 0.0661], ["C", 0.1667, 1.0, 0.0661], ["C", 0.3333, 0.3333, 0.0661], ["C", 0.5, 0.6667, 0.0661], ["C", 0.5, 0.1667, 0.0661], ["C", 0.6667, 0.5, 0.0661], ["C", 0.8333, 0.8333, 0.0661], ["C", 0.6667, 1.0, 0.0661], ["C", 0.8333, 0.3333, 0.0661], ["C", 0.0, 0.6667, 0.0661], ["C", 0.0, 0.1667, 0.0661], ["Si", 0.1667, 0.5, 0.1059], ["Si", 0.3333, 0.8333, 0.1059], ["Si", 0.1667, 1.0, 0.1059], ["Si", 0.3333, 0.3333, 0.1059], ["Si", 0.5, 0.6667, 0.1059], ["Si", 0.5, 0.1667, 0.1059], ["Si", 0.6667, 0.5, 0.1059], ["Si", 0.8333, 0.8333, 0.1059], ["Si", 0.6667, 1.0, 0.1059], ["Si", 0.8333, 0.3333, 0.1059], ["Si", 0.0, 0.6667, 0.1059], ["Si", 0.0, 0.1667, 0.1059], ["C", 0.1667, 0.6667, 0.1192], ["C", 0.3333, 0.0, 0.1192], ["C", 0.1667, 0.1667, 0.1192], ["C", 0.3333, 0.5, 0.1192], ["C", 0.5, 0.8333, 0.1192], ["C", 0.5, 0.3333, 0.1192], ["C", 0.6667, 0.6667, 0.1192], ["C", 0.8333, 0.0, 0.1192], ["C", 0.6667, 0.1667, 0.1192], ["C", 0.8333, 0.5, 0.1192], ["C", 0.0, 0.8333, 0.1192], ["C", 0.0, 0.3333, 0.1192], ["Si", 0.1667, 0.6667, 0.1589], ["Si", 0.3333, 0.0, 0.1589], ["Si", 0.1667, 0.1667, 0.1589], ["Si", 0.3333, 0.5, 0.1589], ["Si", 0.5, 0.8333, 0.1589], ["Si", 0.5, 0.3333, 0.1589], ["Si", 0.6667, 0.6667, 0.1589], ["Si", 0.8333, 0.0, 0.1589], ["Si", 0.6667, 0.1667, 0.1589], ["Si", 0.8333, 0.5, 0.1589], ["Si", 0.0, 0.8333, 0.1589], ["Si", 0.0, 0.3333, 0.1589], ["C", 1.0, 0.5, 0.172], ["C", 0.1667, 0.8333, 0.172], ["C", 0.0, 0.0, 0.172], ["C", 0.1667, 0.3333, 0.172], ["C", 0.3333, 0.6667, 0.172], ["C", 0.3333, 0.1667, 0.172], ["C", 0.5, 0.5, 0.172], ["C", 0.6667, 0.8333, 0.172], ["C", 0.5, 1.0, 0.172], ["C", 0.6667, 0.3333, 0.172], ["C", 0.8333, 0.6667, 0.172], ["C", 0.8333, 0.1667, 0.172], ["Si", 1.0, 0.5, 0.2118], ["Si", 0.1667, 0.8333, 0.2118], ["Si", 0.0, 0.0, 0.2118], ["Si", 0.1667, 0.3333, 0.2118], ["Si", 0.3333, 0.6667, 0.2118], ["Si", 0.3333, 0.1667, 0.2118], ["Si", 0.5, 0.5, 0.2118], ["Si", 0.6667, 0.8333, 0.2118], ["Si", 0.5, 1.0, 0.2118], ["Si", 0.6667, 0.3333, 0.2118], ["Si", 0.8333, 0.6667, 0.2118], ["Si", 0.8333, 0.1667, 0.2118], ["C", 0.1667, 0.6667, 0.2251], ["C", 0.3333, 0.0, 0.2251], ["C", 0.1667, 0.1667, 0.2251], ["C", 0.3333, 0.5, 0.2251], ["C", 0.5, 0.8333, 0.2251], ["C", 0.5, 0.3333, 0.2251], ["C", 0.6667, 0.6667, 0.2251], ["C", 0.8333, 0.0, 0.2251], ["C", 0.6667, 0.1667, 0.2251], ["C", 0.8333, 0.5, 0.2251], ["C", 0.0, 0.8333, 0.2251], ["C", 0.0, 0.3333, 0.2251], ["H", 0.1667, 0.6667, 0.2476], ["H", 0.3333, 0.0, 0.2476], ["H", 0.1667, 0.1667, 0.2476], ["H", 0.3333, 0.5, 0.2476], ["H", 0.5, 0.8333, 0.2476], ["H", 0.5, 0.3333, 0.2476], ["H", 0.6667, 0.6667, 0.2476], ["H", 0.8333, 0.0, 0.2476], ["H", 0.6667, 0.1667, 0.2476], ["H", 0.8333, 0.5, 0.2476], ["H", 0.0, 0.8333, 0.2476], ["H", 0.0, 0.3333, 0.2476], ["O", 0.0319, 0.845, 0.8307], ["Ta", 0.1655, 0.0297, 0.6322], ["Ta", 0.6993, 0.0113, 0.8455], ["O", 0.5947, 0.1081, 0.8415], ["Ta", 0.6777, 0.5233, 0.6378], ["O", 0.4938, 0.9825, 0.6104], ["O", 0.5809, 0.7541, 0.763], ["O", 0.1168, 0.6692, 0.8663], ["O", 0.065, 0.3697, 0.784], ["O", 0.446, 0.5436, 0.7133], ["O", 0.175, 0.344, 0.6101], ["Ta", 0.6091, 0.7115, 0.7256], ["O", 0.8078, 0.876, 0.7166], ["O", 0.062, 0.1082, 0.8303], ["O", 0.8171, 0.6655, 0.6108], ["Si", 0.3677, 0.1053, 0.8992], ["Si", 0.0041, 0.9618, 0.8478], ["O", 0.2994, 0.4389, 0.6606], ["O", 0.548, 0.8364, 0.7092], ["O", 0.8418, 0.1361, 0.8164], ["O", 0.689, 0.4295, 0.7739], ["O", 0.4977, 0.7025, 0.9197], ["O", 0.6741, 0.3323, 0.966], ["O", 0.5009, 0.5358, 0.9648], ["O", 0.0978, 0.8969, 0.7784], ["Si", 0.9945, 0.7676, 0.7998], ["O", 0.9919, 0.4954, 0.6106], ["O", 0.5226, 0.024, 0.9657], ["O", 0.8685, 0.7144, 0.8882], ["O", 0.1295, 0.1692, 0.6524], ["O", 0.0519, 0.4059, 0.8839], ["O", 0.5588, 0.3321, 0.825], ["O", 0.4249, 0.9947, 0.6972], ["Ta", 0.2663, 0.0778, 0.7798], ["O", 0.2812, 0.18, 0.913], ["O", 0.9228, 0.0581, 0.7668], ["O", 0.5917, 0.6454, 0.8745], ["O", 0.0813, 0.9706, 0.8771], ["O", 0.5198, 0.3474, 0.6548], ["O", 0.8269, 0.6988, 0.7926], ["Si", 0.4998, 0.681, 0.9527], ["O", 0.5689, 0.8759, 0.8738], ["O", 0.6371, 0.8393, 0.6117], ["Si", 0.162, 0.542, 0.8647], ["Si", 0.152, 0.3257, 0.6436], ["O", 0.8243, 0.875, 0.8526], ["O", 0.1766, 0.3305, 0.9658], ["O", 0.2726, 0.7117, 0.697], ["Ta", 0.0116, 0.1835, 0.7972], ["O", 0.8843, 0.2054, 0.7176], ["O", 0.0196, 0.0202, 0.965], ["O", 0.6877, 0.3522, 0.6119], ["Ta", 0.2801, 0.0434, 0.7051], ["O", 0.3525, 0.6932, 0.611], ["O", 0.1465, 0.8491, 0.7206], ["Si", 0.493, 0.7116, 0.8858], ["O", 0.846, 0.1287, 0.8725], ["O", 0.754, 0.5908, 0.842], ["O", 0.831, 0.5051, 0.6537], ["O", 0.8101, 0.1667, 0.966], ["Si", 0.7655, 0.4954, 0.7429], ["O", 0.3588, 0.0971, 0.7472], ["Si", 0.492, 0.8396, 0.6238], ["Ta", 0.112, 0.657, 0.7224], ["O", 0.8263, 0.1933, 0.6118], ["O", 0.3263, 0.6132, 0.8764], ["O", 0.3739, 0.2507, 0.7012], ["O", 0.6951, 0.5914, 0.7326], ["O", 0.6267, 0.6045, 0.6695], ["O", 0.0257, 0.3549, 0.6533], ["O", 0.3679, 0.072, 0.812], ["Ta", 0.4428, 0.4263, 0.6803], ["O", 0.7363, 0.356, 0.7237], ["O", 0.9376, 0.6019, 0.746], ["O", 0.1973, 0.6286, 0.7549], ["O", 0.8654, 0.67, 0.9661], ["O", 0.1105, 0.0891, 0.7193], ["O", 0.0286, 0.1961, 0.9167], ["Ta", 0.0778, 0.7886, 0.8886], ["O", 0.815, 0.2598, 0.9152], ["O", 0.324, 0.1641, 0.6109], ["O", 0.5179, 0.1533, 0.9162], ["O", 0.9997, 0.9951, 0.6105], ["Si", 0.431, 0.8476, 0.6893], ["O", 0.0059, 0.5249, 0.9668], ["Ta", 0.6651, 0.1856, 0.943], ["O", 0.1518, 0.8163, 0.9673], ["Si", 0.9378, 0.2479, 0.8968], ["O", 0.4032, 0.1542, 0.8664], ["O", 0.5252, 0.5064, 0.6109], ["O", 0.6237, 0.8626, 0.8164], ["Si", 0.4829, 0.169, 0.8368], ["O", 0.2086, 0.2132, 0.784], ["Si", 0.0115, 0.671, 0.9547], ["Ta", 0.1576, 0.1772, 0.9425], ["O", 0.3104, 0.1722, 0.9662], ["O", 0.6459, 0.8187, 0.9661], ["Si", 0.8422, 0.3241, 0.7034], ["O", 0.1964, 0.9789, 0.6688], ["O", 0.3644, 0.6963, 0.7998], ["O", 0.2676, 0.9287, 0.9015], ["O", 0.4795, 0.8457, 0.6572], ["Si", 0.5292, 0.7304, 0.7955], ["Ta", 0.662, 0.5165, 0.8066], ["Ta", 0.165, 0.5707, 0.7937], ["O", 0.0487, 0.6501, 0.8024], ["Si", 0.7556, 0.7029, 0.8648], ["O", 0.1638, 0.8683, 0.6118], ["Ta", 0.9335, 0.0628, 0.7268], ["Ta", 0.8577, 0.3518, 0.6374], ["O", 0.528, 0.5797, 0.8046], ["O", 0.9946, 0.4791, 0.7032], ["O", 0.1521, 0.4966, 0.8322], ["O", 0.3557, 0.6746, 0.9667], ["O", 0.77, 0.2563, 0.6736], ["O", 0.0345, 0.6788, 0.9216]]}, "structure_after_r2scan": {"lattice_angstrom": [[9.228, 5.328, 0.0], [-9.228, 5.328, 0.0], [0.0, 0.0, 47.548]], "sites_fractional": [["Si", 0.9985, 0.4997, 0.5763], ["Si", 0.1639, 0.8344, 0.5766], ["Si", 0.9966, 0.997, 0.5756], ["Si", 0.1664, 0.333, 0.5759], ["Si", 0.333, 0.6675, 0.5758], ["Si", 0.3321, 0.166, 0.5754], ["Si", 0.5023, 0.5011, 0.5773], ["Si", 0.6615, 0.8326, 0.5765], ["Si", 0.4977, 0.9977, 0.5756], ["Si", 0.668, 0.3347, 0.5767], ["Si", 0.8295, 0.6655, 0.5769], ["Si", 0.8307, 0.169, 0.5766], ["C", 0.1654, 0.6674, 0.564], ["C", 0.3321, 0.9995, 0.563], ["C", 0.1647, 0.1655, 0.5629], ["C", 0.334, 0.5002, 0.5638], ["C", 0.4982, 0.833, 0.5617], ["C", 0.4997, 0.333, 0.5638], ["C", 0.6655, 0.6685, 0.5633], ["C", 0.8307, 0.0005, 0.5643], ["C", 0.6639, 0.1666, 0.5633], ["C", 0.8325, 0.5008, 0.563], ["C", 0.9966, 0.8308, 0.563], ["C", 0.9996, 0.3331, 0.5631], ["Si", 0.1663, 0.6669, 0.5238], ["Si", 0.3331, 0.9997, 0.5234], ["Si", 0.1662, 0.1664, 0.5233], ["Si", 0.3339, 0.5003, 0.5238], ["Si", 0.4998, 0.8331, 0.5229], ["Si", 0.5002, 0.3332, 0.5237], ["Si", 0.6663, 0.6671, 0.5237], ["Si", 0.8326, 1.0, 0.5238], ["Si", 0.666, 0.1668, 0.5236], ["Si", 0.8331, 0.5002, 0.5236], ["Si", 0.999, 0.8322, 0.5235], ["Si", 0.9998, 0.3331, 0.5236], ["C", 0.1667, 0.5, 0.5103], ["C", 0.3333, 0.8333, 0.5103], ["C", 0.1667, 1.0, 0.5103], ["C", 0.3333, 0.3333, 0.5103], ["C", 0.5, 0.6667, 0.5103], ["C", 0.5, 0.1667, 0.5103], ["C", 0.6667, 0.5, 0.5103], ["C", 0.8333, 0.8333, 0.5103], ["C", 0.6667, 1.0, 0.5103], ["C", 0.8333, 0.3333, 0.5103], ["C", 0.0, 0.6667, 0.5103], ["C", 0.0, 0.1667, 0.5103], ["Si", 0.1667, 0.5, 0.4704], ["Si", 0.3333, 0.8333, 0.4704], ["Si", 0.1667, 1.0, 0.4704], ["Si", 0.3333, 0.3333, 0.4704], ["Si", 0.5, 0.6667, 0.4704], ["Si", 0.5, 0.1667, 0.4704], ["Si", 0.6667, 0.5, 0.4704], ["Si", 0.8333, 0.8333, 0.4704], ["Si", 0.6667, 1.0, 0.4704], ["Si", 0.8333, 0.3333, 0.4704], ["Si", 0.0, 0.6667, 0.4704], ["Si", 0.0, 0.1667, 0.4704], ["C", 0.1667, 0.6667, 0.4572], ["C", 0.3333, 0.0, 0.4572], ["C", 0.1667, 0.1667, 0.4572], ["C", 0.3333, 0.5, 0.4572], ["C", 0.5, 0.8333, 0.4572], ["C", 0.5, 0.3333, 0.4572], ["C", 0.6667, 0.6667, 0.4572], ["C", 0.8333, 0.0, 0.4572], ["C", 0.6667, 0.1667, 0.4572], ["C", 0.8333, 0.5, 0.4572], ["C", 0.0, 0.8333, 0.4572], ["C", 0.0, 0.3333, 0.4572], ["Si", 0.1667, 0.6667, 0.4175], ["Si", 0.3333, 0.0, 0.4175], ["Si", 0.1667, 0.1667, 0.4175], ["Si", 0.3333, 0.5, 0.4175], ["Si", 0.5, 0.8333, 0.4175], ["Si", 0.5, 0.3333, 0.4175], ["Si", 0.6667, 0.6667, 0.4175], ["Si", 0.8333, 0.0, 0.4175], ["Si", 0.6667, 0.1667, 0.4175], ["Si", 0.8333, 0.5, 0.4175], ["Si", 0.0, 0.8333, 0.4175], ["Si", 0.0, 0.3333, 0.4175], ["C", 1.0, 0.5, 0.4044], ["C", 0.1667, 0.8333, 0.4044], ["C", 0.0, 0.0, 0.4044], ["C", 0.1667, 0.3333, 0.4044], ["C", 0.3333, 0.6667, 0.4044], ["C", 0.3333, 0.1667, 0.4044], ["C", 0.5, 0.5, 0.4044], ["C", 0.6667, 0.8333, 0.4044], ["C", 0.5, 1.0, 0.4044], ["C", 0.6667, 0.3333, 0.4044], ["C", 0.8333, 0.6667, 0.4044], ["C", 0.8333, 0.1667, 0.4044], ["Si", 1.0, 0.5, 0.3645], ["Si", 0.1667, 0.8333, 0.3645], ["Si", 0.0, 0.0, 0.3645], ["Si", 0.1667, 0.3333, 0.3645], ["Si", 0.3333, 0.6667, 0.3645], ["Si", 0.3333, 0.1667, 0.3645], ["Si", 0.5, 0.5, 0.3645], ["Si", 0.6667, 0.8333, 0.3645], ["Si", 0.5, 1.0, 0.3645], ["Si", 0.6667, 0.3333, 0.3645], ["Si", 0.8333, 0.6667, 0.3645], ["Si", 0.8333, 0.1667, 0.3645], ["C", 0.1667, 0.6667, 0.3513], ["C", 0.3333, 0.0, 0.3513], ["C", 0.1667, 0.1667, 0.3513], ["C", 0.3333, 0.5, 0.3513], ["C", 0.5, 0.8333, 0.3513], ["C", 0.5, 0.3333, 0.3513], ["C", 0.6667, 0.6667, 0.3513], ["C", 0.8333, 0.0, 0.3513], ["C", 0.6667, 0.1667, 0.3513], ["C", 0.8333, 0.5, 0.3513], ["C", 0.0, 0.8333, 0.3513], ["C", 0.0, 0.3333, 0.3513], ["H", 0.1667, 0.6667, 0.3288], ["H", 0.3333, 0.0, 0.3288], ["H", 0.1667, 0.1667, 0.3288], ["H", 0.3333, 0.5, 0.3288], ["H", 0.5, 0.8333, 0.3288], ["H", 0.5, 0.3333, 0.3288], ["H", 0.6667, 0.6667, 0.3288], ["H", 0.8333, 0.0, 0.3288], ["H", 0.6667, 0.1667, 0.3288], ["H", 0.8333, 0.5, 0.3288], ["H", 0.0, 0.8333, 0.3288], ["H", 0.0, 0.3333, 0.3288], ["Si", 0.0017, 0.4997, 0.0012], ["Si", 0.1685, 0.8332, 0.0012], ["Si", 0.0028, 1.0, 0.0001], ["Si", 0.1689, 0.3319, 0.9997], ["Si", 0.3353, 0.6672, 0.0007], ["Si", 0.3313, 0.1665, 0.9995], ["Si", 0.5008, 0.5026, 0.9992], ["Si", 0.6662, 0.8321, 0.9999], ["Si", 0.504, 0.0013, 0.0], ["Si", 0.6688, 0.3332, 0.0003], ["Si", 0.8373, 0.6666, 0.0003], ["Si", 0.8311, 0.1655, 0.9997], ["C", 0.1693, 0.6665, 0.0139], ["C", 0.3356, 0.001, 0.0123], ["C", 0.1666, 0.1663, 0.0139], ["C", 0.3336, 0.499, 0.0132], ["C", 0.5015, 0.8344, 0.0136], ["C", 0.5009, 0.3347, 0.0116], ["C", 0.6697, 0.6666, 0.0126], ["C", 0.834, 0.999, 0.012], ["C", 0.6675, 0.1676, 0.0141], ["C", 0.8338, 0.4989, 0.0137], ["C", 0.0015, 0.8343, 0.0137], ["C", 0.0012, 0.332, 0.0122], ["Si", 0.1675, 0.6666, 0.0533], ["Si", 0.3337, 0.0002, 0.0527], ["Si", 0.1665, 0.1665, 0.0531], ["Si", 0.3331, 0.4994, 0.0529], ["Si", 0.5002, 0.8338, 0.053], ["Si", 0.5, 0.3338, 0.0524], ["Si", 0.6673, 0.6665, 0.0527], ["Si", 0.8332, 0.9995, 0.0525], ["Si", 0.6667, 0.1668, 0.0532], ["Si", 0.8329, 0.4995, 0.0532], ["Si", 0.0, 0.8337, 0.0531], ["Si", 0.0002, 0.3329, 0.0526], ["C", 0.1667, 0.5, 0.0661], ["C", 0.3333, 0.8333, 0.0661], ["C", 0.1667, 1.0, 0.0661], ["C", 0.3333, 0.3333, 0.0661], ["C", 0.5, 0.6667, 0.0661], ["C", 0.5, 0.1667, 0.0661], ["C", 0.6667, 0.5, 0.0661], ["C", 0.8333, 0.8333, 0.0661], ["C", 0.6667, 1.0, 0.0661], ["C", 0.8333, 0.3333, 0.0661], ["C", 0.0, 0.6667, 0.0661], ["C", 0.0, 0.1667, 0.0661], ["Si", 0.1667, 0.5, 0.1059], ["Si", 0.3333, 0.8333, 0.1059], ["Si", 0.1667, 1.0, 0.1059], ["Si", 0.3333, 0.3333, 0.1059], ["Si", 0.5, 0.6667, 0.1059], ["Si", 0.5, 0.1667, 0.1059], ["Si", 0.6667, 0.5, 0.1059], ["Si", 0.8333, 0.8333, 0.1059], ["Si", 0.6667, 1.0, 0.1059], ["Si", 0.8333, 0.3333, 0.1059], ["Si", 0.0, 0.6667, 0.1059], ["Si", 0.0, 0.1667, 0.1059], ["C", 0.1667, 0.6667, 0.1192], ["C", 0.3333, 0.0, 0.1192], ["C", 0.1667, 0.1667, 0.1192], ["C", 0.3333, 0.5, 0.1192], ["C", 0.5, 0.8333, 0.1192], ["C", 0.5, 0.3333, 0.1192], ["C", 0.6667, 0.6667, 0.1192], ["C", 0.8333, 0.0, 0.1192], ["C", 0.6667, 0.1667, 0.1192], ["C", 0.8333, 0.5, 0.1192], ["C", 0.0, 0.8333, 0.1192], ["C", 0.0, 0.3333, 0.1192], ["Si", 0.1667, 0.6667, 0.1589], ["Si", 0.3333, 0.0, 0.1589], ["Si", 0.1667, 0.1667, 0.1589], ["Si", 0.3333, 0.5, 0.1589], ["Si", 0.5, 0.8333, 0.1589], ["Si", 0.5, 0.3333, 0.1589], ["Si", 0.6667, 0.6667, 0.1589], ["Si", 0.8333, 0.0, 0.1589], ["Si", 0.6667, 0.1667, 0.1589], ["Si", 0.8333, 0.5, 0.1589], ["Si", 0.0, 0.8333, 0.1589], ["Si", 0.0, 0.3333, 0.1589], ["C", 1.0, 0.5, 0.172], ["C", 0.1667, 0.8333, 0.172], ["C", 0.0, 0.0, 0.172], ["C", 0.1667, 0.3333, 0.172], ["C", 0.3333, 0.6667, 0.172], ["C", 0.3333, 0.1667, 0.172], ["C", 0.5, 0.5, 0.172], ["C", 0.6667, 0.8333, 0.172], ["C", 0.5, 1.0, 0.172], ["C", 0.6667, 0.3333, 0.172], ["C", 0.8333, 0.6667, 0.172], ["C", 0.8333, 0.1667, 0.172], ["Si", 1.0, 0.5, 0.2118], ["Si", 0.1667, 0.8333, 0.2118], ["Si", 0.0, 0.0, 0.2118], ["Si", 0.1667, 0.3333, 0.2118], ["Si", 0.3333, 0.6667, 0.2118], ["Si", 0.3333, 0.1667, 0.2118], ["Si", 0.5, 0.5, 0.2118], ["Si", 0.6667, 0.8333, 0.2118], ["Si", 0.5, 1.0, 0.2118], ["Si", 0.6667, 0.3333, 0.2118], ["Si", 0.8333, 0.6667, 0.2118], ["Si", 0.8333, 0.1667, 0.2118], ["C", 0.1667, 0.6667, 0.2251], ["C", 0.3333, 0.0, 0.2251], ["C", 0.1667, 0.1667, 0.2251], ["C", 0.3333, 0.5, 0.2251], ["C", 0.5, 0.8333, 0.2251], ["C", 0.5, 0.3333, 0.2251], ["C", 0.6667, 0.6667, 0.2251], ["C", 0.8333, 0.0, 0.2251], ["C", 0.6667, 0.1667, 0.2251], ["C", 0.8333, 0.5, 0.2251], ["C", 0.0, 0.8333, 0.2251], ["C", 0.0, 0.3333, 0.2251], ["H", 0.1667, 0.6667, 0.2476], ["H", 0.3333, 0.0, 0.2476], ["H", 0.1667, 0.1667, 0.2476], ["H", 0.3333, 0.5, 0.2476], ["H", 0.5, 0.8333, 0.2476], ["H", 0.5, 0.3333, 0.2476], ["H", 0.6667, 0.6667, 0.2476], ["H", 0.8333, 0.0, 0.2476], ["H", 0.6667, 0.1667, 0.2476], ["H", 0.8333, 0.5, 0.2476], ["H", 0.0, 0.8333, 0.2476], ["H", 0.0, 0.3333, 0.2476], ["O", 0.0221, 0.7897, 0.8302], ["Ta", 0.1635, 0.0146, 0.6315], ["Ta", 0.6887, 0.9613, 0.8435], ["O", 0.5806, 0.0548, 0.8395], ["Ta", 0.673, 0.5123, 0.6379], ["O", 0.493, 0.9755, 0.61], ["O", 0.5943, 0.7113, 0.7588], ["O", 0.1242, 0.6318, 0.8672], ["O", 0.0576, 0.3256, 0.7832], ["O", 0.4262, 0.4936, 0.7149], ["O", 0.1756, 0.3332, 0.6098], ["Ta", 0.6055, 0.6594, 0.7202], ["O", 0.8069, 0.8297, 0.7122], ["O", 0.049, 0.0486, 0.826], ["O", 0.8127, 0.6552, 0.6113], ["Si", 0.3625, 0.0783, 0.8991], ["Si", 0.9918, 0.9096, 0.8457], ["O", 0.2964, 0.4215, 0.6608], ["O", 0.5418, 0.7885, 0.7065], ["O", 0.8347, 0.091, 0.8154], ["O", 0.6812, 0.3822, 0.7716], ["O", 0.4948, 0.6837, 0.9195], ["O", 0.6735, 0.3254, 0.9651], ["O", 0.4994, 0.5279, 0.9647], ["O", 0.0835, 0.8525, 0.7773], ["Si", 0.9897, 0.7194, 0.7987], ["O", 0.9909, 0.4898, 0.6103], ["O", 0.5227, 0.0154, 0.9656], ["O", 0.8689, 0.6685, 0.8852], ["O", 0.13, 0.1553, 0.6526], ["O", 0.034, 0.356, 0.879], ["O", 0.5509, 0.2794, 0.822], ["O", 0.4182, 0.9538, 0.6981], ["Ta", 0.2531, 0.0324, 0.7801], ["O", 0.2676, 0.1456, 0.9121], ["O", 0.9077, 0.0151, 0.7638], ["O", 0.5884, 0.5997, 0.877], ["O", 0.0739, 0.9308, 0.8749], ["O", 0.5129, 0.3311, 0.6528], ["O", 0.8218, 0.6449, 0.7916], ["Si", 0.4976, 0.672, 0.9528], ["O", 0.5519, 0.8188, 0.8697], ["O", 0.6363, 0.8328, 0.611], ["Si", 0.1599, 0.4992, 0.8638], ["Si", 0.1504, 0.3108, 0.6431], ["O", 0.8121, 0.8237, 0.8506], ["O", 0.1721, 0.3186, 0.9648], ["O", 0.2659, 0.671, 0.6947], ["Ta", 0.9994, 0.1356, 0.7945], ["O", 0.8766, 0.1556, 0.7121], ["O", 0.0167, 0.0085, 0.965], ["O", 0.6862, 0.3479, 0.6115], ["Ta", 0.2716, 0.0021, 0.7046], ["O", 0.3505, 0.6871, 0.6101], ["O", 0.1369, 0.8042, 0.7182], ["Si", 0.4847, 0.6647, 0.8858], ["O", 0.8286, 0.0778, 0.872], ["O", 0.7328, 0.5385, 0.8409], ["O", 0.8237, 0.4911, 0.6541], ["O", 0.8119, 0.1626, 0.9658], ["Si", 0.7585, 0.4447, 0.7408], ["O", 0.3434, 0.0502, 0.7474], ["Si", 0.4906, 0.8315, 0.6229], ["Ta", 0.1039, 0.6119, 0.7202], ["O", 0.8232, 0.1862, 0.6107], ["O", 0.318, 0.5528, 0.8777], ["O", 0.3705, 0.2102, 0.6999], ["O", 0.6851, 0.5333, 0.7281], ["O", 0.6143, 0.5784, 0.6734], ["O", 0.0232, 0.341, 0.6517], ["O", 0.3492, 0.0222, 0.8128], ["Ta", 0.4272, 0.3876, 0.6806], ["O", 0.7324, 0.3024, 0.723], ["O", 0.9297, 0.5562, 0.7436], ["O", 0.1871, 0.5779, 0.752], ["O", 0.8645, 0.6659, 0.9658], ["O", 0.104, 0.0469, 0.7178], ["O", 0.0198, 0.166, 0.9156], ["Ta", 0.0797, 0.7557, 0.8873], ["O", 0.8029, 0.2252, 0.913], ["O", 0.3187, 0.1525, 0.6105], ["O", 0.5128, 0.1364, 0.9164], ["O", 0.0014, 0.9886, 0.6101], ["Si", 0.4249, 0.8094, 0.6884], ["O", 0.005, 0.5196, 0.9669], ["Ta", 0.6635, 0.1744, 0.9431], ["O", 0.1505, 0.8118, 0.967], ["Si", 0.9223, 0.2057, 0.8951], ["O", 0.4045, 0.1253, 0.8661], ["O", 0.5243, 0.5018, 0.6111], ["O", 0.6228, 0.8195, 0.8125], ["Si", 0.4724, 0.1213, 0.8362], ["O", 0.1971, 0.1703, 0.7816], ["Si", 0.0104, 0.6654, 0.955], ["Ta", 0.1546, 0.1613, 0.9424], ["O", 0.3112, 0.1658, 0.9657], ["O", 0.6434, 0.8121, 0.9655], ["Si", 0.836, 0.279, 0.7008], ["O", 0.1953, 0.9555, 0.6678], ["O", 0.3686, 0.654, 0.7932], ["O", 0.269, 0.901, 0.8998], ["O", 0.4778, 0.8287, 0.6563], ["Si", 0.5344, 0.6886, 0.7907], ["Ta", 0.6522, 0.4661, 0.8046], ["Ta", 0.1678, 0.5283, 0.7914], ["O", 0.0525, 0.6093, 0.7997], ["Si", 0.7462, 0.6535, 0.864], ["O", 0.1622, 0.857, 0.6108], ["Ta", 0.9239, 0.0148, 0.7237], ["Ta", 0.8569, 0.3421, 0.6361], ["O", 0.5232, 0.534, 0.8008], ["O", 0.9879, 0.4345, 0.701], ["O", 0.1652, 0.4709, 0.8307], ["O", 0.3547, 0.6691, 0.9662], ["O", 0.7616, 0.2297, 0.6705], ["O", 0.0337, 0.6655, 0.9221]]}, "definitions": "The barrier for holes is the channel's valence edge less the insulator's, and that for electrons is the insulator's conduction edge less the channel's. By our own rule, the glass's valence edge passes over one filled level for every 20 anions, which in oxides usually puts it 0.2 to 0.7 eV under the highest, and with nitrogen can put it further. Its conduction edge passes over up to as many empty levels that are spread over fewer than ten atoms.", "run_times": ["r²SCAN and HSE06 on the channel's crystal (8 atoms): 8 s on 16 vCPUs (Intel Xeon).", "melt, quench and vibrations of the glass with PET-MAD, 6 runs (104 atoms): 1,718 to 2,191 s each on 4 vCPUs (AMD EPYC).", "r²SCAN relaxation of the glass in the DFT code, 6 runs (104 atoms): 182 to 539 s each on 16 vCPUs (AMD EPYC, Intel Xeon).", "levels of the glass in the DFT code, once with HSE06 and twice with dielectric-dependent PBE0, 6 runs (104 atoms): 229 to 577 s each on 16 vCPUs (AMD EPYC, Intel Xeon).", "melt and quench of the insulator on the channel with PET-MAD, 10 runs (284 atoms): 776 to 1,643 s each on 16 vCPUs (AMD EPYC).", "r²SCAN relaxation of the stack in the DFT code, 10 runs (380 atoms): 164 to 353 s each on 16 vCPUs (AMD EPYC, Intel Xeon)."]}